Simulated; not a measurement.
{"property": "core-level binding energies and their shifts (XPS)", "surface": "bare Ta(110)", "species": "ClF3 (chlorine trifluoride), after a reaction on the surface. It is split into Cl (bonded to the surface's Ta) and 3 × F (bonded to the surface's Ta). Within the adsorbate 3 Cl–F bonds opened.", "structure_from": "r²SCAN+rVV10 in our DFT code relaxed it, after a search with a learned potential. That search was for the whole adsorbate and met this product on the way, so other products may lie lower, and the barrier to it wasn't calculated. In that functional it lies at -16.39 eV from the clean slab and the free adsorbate.", "series": ["Core levels of the products of the adsorption of fluorinating gases on bare Ta(110), changing the gas", "Core levels of the products of the adsorption of the compounds MF3 on bare Ta(110), changing the central atom M", "Core levels of the products of the adsorption of ClF3 on the close-packed faces of bare metals, changing the metal"], "slab": "The slab was cut from the bulk crystal, with 4 atomic layers. The lowest 2 are held at the bulk's places. Here its cell has 64 Ta, Cl and 3 F in all, on 1.23 nm², which makes 0.81 of the added species per nm².", "definition": "A binding energy is the energy that takes one electron out of that atom's core shell, with the other electrons relaxed and the nuclei held, as in the main line of an X-ray photoelectron spectrum (XPS). It counts from the Fermi level. For a shift from a gas, the clean face's work function is added. A shift is this line less the other, so that a positive one is a higher binding energy. Its initial-state part is the change in the depth of the shell's Kohn–Sham level without a hole, and its final-state part is the rest, which is negative where the hole is better screened. Satellites, multiplets and vibrations are left out.", "method": "Plane-wave PAW DFT in VASP 6.6.1, in r²SCAN, RPBE and PBEsol, all on that one structure, with a cutoff of 450 eV, real-space projectors, Gaussian smearing of 0.15 eV, a shifted 3×3 mesh, and the Coulomb kernel cut off across the vacuum. The PAW files are Ta_pv, Cl_GW and F. Each energy is the difference of two self-consistent total energies, with and without the hole (ΔSCF). The hole is spherical and has no spin, and the rest of the core is frozen. The runs have no spin. The electron goes to the Fermi level. Our own classical correction, for a charge and its mirror image with the calculated dipole, takes out the repulsion of the hole's periodic images. Charges are Bader's, from critic2, and count the hole's own. They're only a rough guide to a shift, since a hole makes its atom's basin swell, and the border between two atoms of one element moves easily. So a species' gain of Bader electrons overstates what the hole draws from the slab, most of all where its atom is bonded to the surface. A bond here is a distance within about 0.4 Å of the sum of two covalent radii.", "scale": "The calculation gives only differences, so each functional is made to match one measured line of each element, which no shift depends on: Cl 2p3/2 at 207.39 eV in HCl gas (as given by Beach, 1985); F 1s at 694.31 eV in HF gas (as given by Beach, 1985); Ta 4f7/2 at 21.6 eV from the Fermi level in tantalum (as given by the X-Ray Data Booklet).", "known_errors": "Our lab check was on faces of metals, clean and with atoms or small molecules. r²SCAN missed 19 measured shifts of the substrate's own top atoms by 0.07 eV on average, or 20% of their mean size (RPBE by 0.06 eV and PBEsol by 0.06 eV), and by 0.1 at most, and had the right sign in 15 of the 15 of 0.2 eV or more. It missed 34 binding energies by 0.20 eV on average, or 0.05% (RPBE by 0.26 eV and PBEsol by 0.27 eV), and by 0.7 at most. In a change of those from one species or surface to another it missed by 0.29 eV, or 23% of the changes' mean size. That met our own marks. It had no case like this one, with such a species on this sort of substrate, so these values' errors may be larger. On the molecules by which we chose the PAW files, r²SCAN's shifts differed on average from those of all-electron PySCF, whose whole core relaxes, by 0.09 eV for Cl (3%; 7 molecules; 0.03 eV in the final-state part alone), 0.03 eV for F (3%; 8 molecules; 0.01 eV in the final-state part alone) and 0.19 eV for Ta (6%; 3 molecules; 0.07 eV in the final-state part alone). In tests on Al, Cu or Ru, a line moved by 0.02 eV on average and 0.07 at most with the holes twice as far apart, at the same coverage (6 holes, in PBEsol); by 0.01 eV on average and 0.02 at most with a finer k-mesh (6 holes, in PBEsol); by 0.04 eV on average and 0.14 at most with a cutoff of 600 eV and exact projectors (6 holes, in r²SCAN). At the top of a tall species the holes' distance moved one by 0.11 eV. No thicker slab of a metal was tested. No shift of a surface species from a free molecule was checked against measurements, and such a one also has the error of the face's vacuum level. The lines are for this coverage, and include the field of the species in the other cells. In three PBEsol tests outside metals, a quarter of the coverage moved a line by 0.14 to 0.37 eV, or 14 to 27% of the species' change to the vacuum level. A line also depends on its structure: bonds 0.02 Å shorter moved one molecule's Hf 4f by 0.22 eV.", "substrate": {"about": "Its own lines are of a hole in a supercell of 64 atoms of the bulk crystal, at the slab's calculated lattice. The scales' crystals have lattices of their own, so even a pure metal's line can differ a little from the one that sets its scale.", "binding_energy_eV": {"Ta 4f7/2": {"r²SCAN": 21.57, "RPBE": 21.57, "PBEsol": 21.57}}, "clean_face's_work_function_eV": {"r²SCAN": 4.89, "RPBE": 4.66, "PBEsol": 4.88}, "work_function_with_the_species_in_r²SCAN_eV": 4.6}, "lines": [{"line": "Cl 2p3/2", "atom": "Cl1", "which_is": "Cl, bonded to 3 Ta of the surface", "atoms_like_it_with_itself": 1, "bond_lengths_ang": {"surface Ta": [2.57, 2.58, 2.59]}, "height_over_the_clean_face's_outermost_heavy_atom_ang": 1.9, "binding_energy_eV": {"r²SCAN": 199.67, "RPBE": 199.7, "PBEsol": 199.72}, "shifts": [{"from": "free ClF3's Cl bonded to 3 F", "eV": {"r²SCAN": -8.23, "RPBE": -8.13, "PBEsol": -7.98}, "initial-state_part_in_r²SCAN_eV": -4.45, "final-state_part_in_r²SCAN_eV": -3.78}], "in_r²SCAN": {"bader_charge_without_and_with_the_hole_e": [-0.7, -0.14], "species'_gain_of_bader_electrons_with_the_hole": 0.47, "correction_for_the_hole's_images_already_included_eV": -0.01}}, {"line": "F 1s", "atom": "F2", "which_is": "F, bonded to 3 Ta of the surface", "atoms_like_it_with_itself": 3, "bond_lengths_ang": {"surface Ta": [2.2, 2.21, 2.24]}, "height_over_the_clean_face's_outermost_heavy_atom_ang": 1.4, "binding_energy_eV": {"r²SCAN": 685.46, "RPBE": 685.4, "PBEsol": 685.53}, "shifts": [{"from": "free ClF3's F bonded to Cl (the mean of 3 such atoms, at 693.16 eV in r²SCAN, which lie from 692.35 to 694.77)", "eV": {"r²SCAN": -2.81, "RPBE": -2.93, "PBEsol": -2.77}, "initial-state_part_in_r²SCAN_eV": 0.13, "final-state_part_in_r²SCAN_eV": -2.94}], "in_r²SCAN": {"bader_charge_without_and_with_the_hole_e": [-0.78, -0.09], "species'_gain_of_bader_electrons_with_the_hole": 0.35, "range_of_the_like_atoms'_initial-state_shifts_from_this_one_eV": [-0.03, 0.06], "correction_for_the_hole's_images_already_included_eV": 0.0}}, {"line": "Ta 4f7/2", "atom": "Ta3", "which_is": "surface Ta bonded to 10 Ta, and to F and Cl of the species", "atoms_like_it_with_itself": 2, "bond_lengths_ang": {"Ta": "2.78 to 3.39", "species F": [2.25], "species Cl": [2.58]}, "height_over_the_clean_face's_outermost_heavy_atom_ang": 0.0, "binding_energy_eV": {"r²SCAN": 22.28, "RPBE": 22.24, "PBEsol": 22.24}, "shifts": [{"from": "the substrate's own line", "eV": {"r²SCAN": 0.71, "RPBE": 0.67, "PBEsol": 0.67}, "initial-state_part_in_r²SCAN_eV": 0.83, "final-state_part_in_r²SCAN_eV": -0.12}], "in_r²SCAN": {"bader_charge_without_and_with_the_hole_e": [0.34, -0.33], "range_of_the_like_atoms'_initial-state_shifts_from_this_one_eV": [0.0, 0.08], "correction_for_the_hole's_images_already_included_eV": 0.0}}, {"line": "Ta 4f7/2", "atom": "Ta4", "which_is": "surface Ta bonded to 10 Ta, and to 2 F of the species", "atoms_like_it_with_itself": 1, "bond_lengths_ang": {"Ta": "2.76 to 3.34", "species F": [2.18, 2.2]}, "height_over_the_clean_face's_outermost_heavy_atom_ang": 0.0, "binding_energy_eV": {"r²SCAN": 22.43, "RPBE": 22.38, "PBEsol": 22.38}, "shifts": [{"from": "the substrate's own line", "eV": {"r²SCAN": 0.86, "RPBE": 0.82, "PBEsol": 0.82}, "initial-state_part_in_r²SCAN_eV": 0.98, "final-state_part_in_r²SCAN_eV": -0.12}], "in_r²SCAN": {"bader_charge_without_and_with_the_hole_e": [0.39, -0.28], "correction_for_the_hole's_images_already_included_eV": 0.0}}, {"line": "Ta 4f7/2", "atom": "Ta5", "which_is": "surface Ta bonded to 10 Ta, and to Cl of the species", "atoms_like_it_with_itself": 1, "bond_lengths_ang": {"Ta": "2.79 to 3.39", "species Cl": [2.57]}, "height_over_the_clean_face's_outermost_heavy_atom_ang": 0.0, "binding_energy_eV": {"r²SCAN": 22.1, "RPBE": 22.06, "PBEsol": 22.07}, "shifts": [{"from": "the substrate's own line", "eV": {"r²SCAN": 0.53, "RPBE": 0.49, "PBEsol": 0.5}, "initial-state_part_in_r²SCAN_eV": 0.62, "final-state_part_in_r²SCAN_eV": -0.09}], "in_r²SCAN": {"bader_charge_without_and_with_the_hole_e": [0.07, -0.61], "correction_for_the_hole's_images_already_included_eV": 0.0}}, {"line": "Ta 4f7/2", "atom": "Ta6", "which_is": "surface Ta bonded to 10 Ta, and to F of the species", "atoms_like_it_with_itself": 5, "bond_lengths_ang": {"Ta": "2.76 to 3.32", "species F": [2.23]}, "height_over_the_clean_face's_outermost_heavy_atom_ang": 0.0, "binding_energy_eV": {"r²SCAN": 22.15, "RPBE": 22.11, "PBEsol": 22.12}, "shifts": [{"from": "the substrate's own line", "eV": {"r²SCAN": 0.58, "RPBE": 0.55, "PBEsol": 0.55}, "initial-state_part_in_r²SCAN_eV": 0.69, "final-state_part_in_r²SCAN_eV": -0.11}], "in_r²SCAN": {"bader_charge_without_and_with_the_hole_e": [0.11, -0.56], "range_of_the_like_atoms'_initial-state_shifts_from_this_one_eV": [-0.04, 0.1], "correction_for_the_hole's_images_already_included_eV": 0.0}}], "agreement_of_the_functionals": {"shifts_whose_sign_they_agree_on": 6, "shifts_whose_sign_they_disagree_on": 0, "their_mean_span": "0.10 eV, or 4% of the shifts' mean size"}, "clean_face's_top_atoms'_binding_energies_in_r²SCAN_eV": ["Ta bonded to 10 Ta, 0.0 Å deep: 21.91", "Ta bonded to 14 Ta, 2.2 Å deep: 21.58"], "structure": {"about": "In Å, with z along the outward normal. The atoms with lines are numbered, and the rest of the species and the slab's nearest atoms follow.", "cell_ang": [[11.41, 0.0, 0.0], [-3.803, 10.757, 0.0], [0.0, 0.0, 19.0]], "atoms": ["Cl1 0.00 0.00 0.00", "F2 -1.09 2.80 -0.51", "Ta3 1.51 0.98 -1.85", "Ta4 0.36 3.78 -1.84", "Ta5 -0.56 -1.71 -1.84", "Ta6 3.23 -4.37 -1.85", "F 3.75 -2.67 -0.50", "F 1.71 2.75 -0.48", "Ta -2.52 3.77 -1.89", "Ta 5.22 -1.71 -1.85", "Ta 2.31 -1.68 -1.88", "Ta -1.55 1.04 -1.80", "Ta 3.27 3.66 -1.83", "Ta 2.34 2.35 -4.12", "Ta 0.37 -4.34 -1.91", "Ta 2.31 -5.72 -4.13", "Ta 4.23 -3.05 -4.11", "Ta 4.31 0.95 -1.95", "Ta 0.42 -0.34 -4.09", "Ta -0.53 2.35 -4.08", "Ta 1.36 5.03 -4.15", "Ta -1.48 -3.05 -4.15", "Ta -3.38 -1.70 -1.92", "Ta 6.17 -4.44 -1.98", "Ta 3.27 -0.35 -4.13", "Ta 1.36 -3.02 -4.13", "Ta -2.42 -0.34 -4.14", "Ta -2.42 -4.40 -1.90"]}, "run_times": ["the ground state of a slab in VASP, in PBEsol and then RPBE and then r²SCAN (68 atoms): 1,685 s on 16 vCPUs (AMD EPYC).", "a core hole of a slab in VASP, in PBEsol and then RPBE and then r²SCAN, 6 runs (68 atoms): 1,647 to 3,020 s each on 16 vCPUs (AMD EPYC, Intel Xeon)."]}